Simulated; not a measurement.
{"formula": "Ba2SrGa", "space_group": "Cmcm", "property": "magnetic ground state among collinear orders", "method": {"name": "r²SCAN+rVV10", "program": "dft", "known_error": "On metals with no moment on V to Ni or in an f shell in our tests, it told rightly whether a magnet has a net moment or is an antiferromagnet in 4 of 7, gave moments to 7 of 18 that have no magnetic order, and made weak magnets' moments several times too large. Its competing phases and elements may have used any of our builds. Put on one zero, their energies agreed within 0.13 meV per atom in nine of ten, but about one magnetic run in fifty ended in another state."}, "notes": ["The moments are spins alone, and a site's is that within a sphere whose radius is about 0.4 of its atom's shortest bond."], "caution": "Some of these results are doubtful; see the notes after them.", "values": {"magnetic_order": "antiferromagnetic", "kind_of_order_is_decided_in_this_method": true, "net_moment_μB_per_formula_unit": 0.0, "site_moments_μB": {"Ga": [0.12, -0.12]}}, "structure": {"cell": {"a": 4.385, "b": 15.247, "c": 11.01}, "sites": [["Ba", "8f", 0, 0.1435, 0.0719], ["Sr", "4c", 0, 0.4214, 0.25], ["Ga", "4c", 0, 0.7622, 0.25]], "relaxed_in": "r²SCAN+rVV10", "starting_structure": "a calculated one from the Alexandria database"}, "ground_state": {"method": "r²SCAN+rVV10", "program": "dft", "energy_above_hull_meV_per_atom": 29}, "notes_on_the_results": {"notes": ["By their coarse meshes of k-points, the list's energies can be several meV off.", "Spins are parallel out to 4.39 Å, and opposed in all of the Ga–Ga pairs at 5.94 Å and in all at 7.93 Å. The spins form alternating (011) layers, 4.5 Å apart. Only some starts reach its moments, and DFT often gives such a metal moments that the real one lacks, so this one's may not be real.", "This is the lowest state found from eight collinear starts. The list's distances and energies, per Ga, are from rougher runs with fewer k-points, on the structure relaxed from parallel spins. With the two compared states relaxed and with the full k-points, this state lies 78 meV per Ga below parallel spins. Most of the moment lies outside the spheres of the atoms that count as magnetic, so these energies aren't couplings between those atoms' spins. The list leaves out the state without moments, which lies at +68."]}}